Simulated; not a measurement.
{"formula": "Ca2LaRhO6", "space_group": "P2_1/c", "property": "magnetic moments under pressure", "method": {"name": "r²SCAN, from cells of slightly less and more volume with the shape and atoms relaxed, at 0 K", "program": "dft", "known_error": "In our tests of r²SCAN on three strongly magnetic metals, the net moment's fall with pressure was within 12% of the measured one in two of them, but three times too small in YFe₂, and in 29 crystals whose d ln m/d ln V was 1 or more, another meta-GGA found no magnetic order in half, and typically differed by a factor of two in the rest."}, "notes": ["The remaining notes are on the crystal's structure and ground state.", "Without a U, r²SCAN can turn an insulating oxide or halide with moments into a metal.", "r²SCAN can give a metal moments that are too large, or that the real one lacks, and can choose the wrong order."], "caution": "The crystal's structure or ground state is in some doubt; see the notes after the results.", "values": {"log_moment_slope_with_log_volume": 0.1, "hydrostatic_bulk_modulus_GPa": 124}, "structure": {"cell": {"a": 5.585, "b": 5.952, "c": 9.919, "beta": 124.6}, "sites": [["Ca", "4e", 0.2464, 0.0536, 0.7343], ["La", "2a", 0, 0, 0], ["Rh", "2d", 0.5, 0, 0.5], ["O", "4e", 0.1555, 0.0721, 0.2752], ["O", "4e", 0.2534, 0.6714, 0.0465], ["O", "4e", 0.4226, 0.2309, 0.0796]], "relaxed_in": "r²SCAN", "starting_structure": "a calculated one from the Alexandria database"}, "ground_state": {"method": "r²SCAN", "program": "dft", "energy_above_hull_meV_per_atom": 109, "magnetic_order": "ferromagnetic"}, "notes_on_the_results": {"notes": ["With 2% less and more volume (steps of 0.02 in ln V), and the shape and atoms relaxed, in the same magnetic order, the pressure changes by +2.61 and −2.34 GPa, which is a bulk modulus of 124 GPa. Each 1% of volume changes a by 0.26%, b by 0.32% and c by 0.41%, and the angles too.", "The integral of the spin density's size, which is 0.21 μB per atom, changes by −0.19% when squeezed and by +0.20% when stretched, so d ln m/d ln V is 0.10. The net moment doesn't change.", "The remaining notes are on the crystal's structure and ground state.", "The gap depends on the magnetic order: on the k-points of the final runs in r²SCAN, an order with opposed spins at +5.9 meV per Rh has a gap of about 0.3 eV, where the given order has none.", "The ground state leaves out spin–orbit coupling, which is strong on Rh, and can change or remove the moments, and with them the order and any gap."]}, "run_times": {"this_property": ["r²SCAN relaxation in a fixed cell, 7 runs (20 atoms, 336 k-points, spin-polarised): from 37 s (3 steps) to 2.2 min (6 steps) on 16 vCPUs (AMD EPYC), summing to 11 min."]}}